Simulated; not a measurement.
{"formula": "Pb2V2O5(SeO3)2", "space_group": "P-1", "property": "relaxed structure and ground state", "method": {"name": "r²SCAN+rVV10", "program": "dft", "spin_orbit_shift_from": {"band gap": "r²SCAN+rVV10+SOC", "formation energy": "r²SCAN+rVV10+SOC"}, "in_general": "The crystal is relaxed with density functional theory in a plane-wave PAW code, using r²SCAN+rVV10, with spin. That is r²SCAN, a meta-GGA functional, with the nonlocal rVV10 term for dispersion forces. DFT starts from a learned potential's guess (PET-MAD or PET-OMat) where that lies near the starting structure, and from the starting structure too where the guess goes far. A few collinear magnetic orders are tried wherever a moment survives, and the relaxation keeps the starting symmetry unless such an order lowers it. All this is at 0 K, for perfectly ordered crystals, without zero-point energy, spin–orbit coupling or a Hubbard U."}, "structure": {"cell": {"a": 6.799, "b": 7.141, "c": 9.776, "alpha": 96.47, "beta": 93.35, "gamma": 95.53}, "sites": [["Pb", "2i", 0.1309, 0.4483, 0.2548], ["Pb", "2i", 0.1727, 0.1418, 0.8976], ["V", "2i", 0.3352, 0.944, 0.246], ["V", "2i", 0.3382, 0.8389, 0.5502], ["Se", "2i", 0.3369, 0.6602, 0.9499], ["Se", "2i", 0.3383, 0.4015, 0.5987], ["O", "2i", 0.1181, 0.7494, 0.921], ["O", "2i", 0.1166, 0.7302, 0.5306], ["O", "2i", 0.1357, 0.7828, 0.2248], ["O", "2i", 0.2262, 0.3946, 0.7465], ["O", "2i", 0.258, 0.1237, 0.174], ["O", "2i", 0.2689, 0.471, 0.037], ["O", "2i", 0.3325, 0.0258, 0.4331], ["O", "2i", 0.3631, 0.9732, 0.709], ["O", "2i", 0.4478, 0.703, 0.3696], ["O", "2i", 0.454, 0.821, 0.0867], ["O", "2i", 0.4611, 0.6299, 0.6255]], "relaxed_in": "r²SCAN+rVV10", "starting_structure": "a measured one from the Crystallography Open Database", "before_relaxation": {"space_group": "P-1", "cell": {"a": 6.832, "b": 7.181, "c": 9.857, "alpha": 96.03, "beta": 93.66, "gamma": 95.45}, "sites": [["Pb", "2i", 0.1366, 0.4492, 0.2531], ["Pb", "2i", 0.1778, 0.1435, 0.8967], ["V", "2i", 0.3343, 0.9421, 0.2479], ["V", "2i", 0.3427, 0.8411, 0.5517], ["Se", "2i", 0.3335, 0.6621, 0.953], ["Se", "2i", 0.3416, 0.403, 0.6021], ["O", "2i", 0.1173, 0.7511, 0.9223], ["O", "2i", 0.1202, 0.7345, 0.5298], ["O", "2i", 0.1332, 0.785, 0.2276], ["O", "2i", 0.2287, 0.3922, 0.7468], ["O", "2i", 0.2608, 0.1207, 0.175], ["O", "2i", 0.2685, 0.4733, 0.0389], ["O", "2i", 0.3345, 0.0283, 0.4327], ["O", "2i", 0.3615, 0.972, 0.7088], ["O", "2i", 0.4472, 0.7025, 0.3676], ["O", "2i", 0.451, 0.8193, 0.0872], ["O", "2i", 0.4632, 0.6279, 0.6275]]}}, "values": {"volume_Å3_per_atom": 13.77, "density_g_per_cm3": 6.03, "formation_energy_eV_per_atom": -1.74, "cohesive_energy_eV_per_atom": 4.85, "band_gap_eV": 2.58, "least_direct_gap_eV": 2.64, "formation_energy_with_spin_orbit_eV_per_atom": -1.698, "band_gap_with_spin_orbit_eV": 2.57, "magnetic_order": "none"}, "measured": ["Measured at an unlisted temperature: a = 6.832 Å, b = 7.181 Å, c = 9.857 Å, α = 96.03°, β = 93.66° and γ = 95.45° (Li et al., Inorganic Chemistry, 2010; COD 4315913). The relaxed volume is 1.9% smaller. In the measured cell, the relaxed fractional coordinates put every atom within 0.05 Å of its measured place."], "notes_on_the_results": {"notes": ["Relaxed Pb₂V₂O₅(SeO₃)₂: space group P-1, 34 atoms in the primitive cell, 13.77 Å³ per atom, 6.03 g/cm³", "Neighbours: Pb1 has 6 O at 2.39 to 2.78 Å [2 more O at 3.07 to 3.08 Å]. Pb2 has 8 O at 2.47 to 2.84 Å [1 more O at 3.32 Å]. V1 has 6 O (5 at 1.65 to 2.09 and 1 at 2.37 Å) [VO₆ octahedron, uneven bonds, angles 72 to 103°]. V2 has 6 O at 1.62 to 2.34 Å [VO₆ octahedron, uneven bonds, angles 76 to 108°]. Se1 and Se2 have 3 O at 1.68 to 1.76 Å [SeO₃ trigonal pyramid]. O1 has 1 Se at 1.69 Å and 3 Pb (1 at 2.54, 1 at 2.83 and 1 at 2.84 Å). O2 has 1 V at 1.62 Å. O3 and O5 have 1 V at 1.65 to 1.68 Å and 2 Pb at 2.44 to 2.75 Å. O4 has 1 Se at 1.68 Å and 2 Pb at 2.47 and 2.77 Å. O6 has 1 Se at 1.72 Å and 2 Pb at 2.39 and 2.59 Å. O7 has 3 V (2 at 1.86 and 1 at 2.34 Å, the nearest two 116° apart). O8 has 2 V at 1.72 and 2.09 Å (107° apart) and 1 Pb at 2.57 Å. O9 has 1 Se at 1.73 Å, 2 V at 2.13 and 2.37 Å and 1 Pb at 2.78 Å. O10 has 1 Se at 1.76 Å, 1 V at 1.96 Å (Se–O–V 128°) and 1 Pb at 2.52 Å. O11 has 1 Se at 1.74 Å and 1 V at 1.97 Å (Se–O–V 120°). The shortest V–V distance is 3.07 Å, Pb–V 3.62 Å and Pb–Pb 3.77 Å.", "Formation energy: −1.740 eV per atom, from fcc Pb (space group Fm-3m), bcc V (space group Im-3m), trigonal Se (space group P3_121) and O₂ molecules.", "Magnetism: no moments survive from a start with parallel spins.", "Band gap (r²SCAN+rVV10): 2.58 eV, indirect, from a point near k = (0.3, 0.1, −0.44) to a point near k = (−0.33, 0.4, 0.33). The least direct gap is 2.64 eV, at a point near k = (−0.5, 0.33, 0.42). Here k is in the reciprocal axes of the conventional cell.", "Band gap in r²SCAN+rVV10, with spin–orbit coupling: 2.57 eV, against 2.58 eV without it. With it the least direct gap is 2.63 eV.", "In r²SCAN+rVV10 the coupling raises the formation energy by 0.042 eV per atom, to −1.698."]}, "run_times": {"this_calculation": ["The learned potential PET-OMat, first guess at the structure, which DFT may not use (34 atoms): 12 s on 4 vCPUs (AMD EPYC).", "r²SCAN+rVV10 single point, 3 runs (34 atoms): from 13 s (18 k-points) to 61 s (96 k-points) on 16 vCPUs, summing to 96 s.", "r²SCAN+rVV10 relaxation (34 atoms, 24 k-points, 9 steps): 19 s on 16 vCPUs (AMD EPYC).", "r²SCAN+rVV10 single point with band energies, 4 runs (34 atoms, 24 k-points): from 12 s (bands at 30 k-points) to 54 s (bands at 60 k-points) on 16 vCPUs, summing to 1.9 min.", "r²SCAN+rVV10+SOC single point with band energies (34 atoms, 18 k-points, bands at 16 k-points): 62 s on 16 vCPUs (AMD EPYC).", "Together these used 79 vCPU-minutes."]}}